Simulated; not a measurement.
{"formula": "Ca2IrAu", "space_group": "P4/mmm", "property": "Bader charges", "method": {"name": "r²SCAN, with Bader's analysis of the density", "program": "our DFT code", "known_error": "In our tests on over 100 crystals, our DFT code's and VASP's mean charges of an element differed by 0.01 e in the median, and by about 0.3 e at most, in perchlorates, where our DFT code's match a calculation with all the electrons."}, "notes": ["A Bader charge is not an oxidation state: in a salt it's usually smaller, and in an alloy it also counts how the atoms share the space.", "Our own script averages the atoms' charges, and gives any maximum of the density on a bond between two like atoms of a non-metal or metalloid to those atoms.", "Electrons between the atoms, as in an electride, count as an atom's unless the density has a maximum there.", "The values leave out spin–orbit coupling."], "values": {"mean_charges_e": {"Ca": 1.33, "Ir": -1.6, "Au": -1.06}, "mean_basin_volumes_Å3": {"Ca": 12.8, "Ir": 29.5, "Au": 30.5}}, "structure": {"cell": {"a": 3.408, "c": 7.367}, "sites": [["Ca", "2g", 0, 0, 0.2286], ["Ir", "1c", 0.5, 0.5, 0], ["Au", "1d", 0.5, 0.5, 0.5]], "relaxed_in": "r²SCAN", "starting_structure": "a calculated one from the Alexandria database"}, "ground_state": {"method": "r²SCAN", "program": "our DFT code", "energy_above_hull_meV_per_atom": 142, "magnetic_order": "none"}, "run_times": {"this_property": ["Our DFT code, r²SCAN single point with Bader charges (4 atoms, 2,352 k-points): 30 s on 4 vCPUs (Intel Xeon)."]}}